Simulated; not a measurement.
{"material": "amorphous SiO₂/largely crystalline HfO₂ with an oxide layer of Bi, at 3.6×10¹⁴ cations/cm²", "family": "thinner and thicker dipole layers between amorphous silica and largely crystalline hafnia", "design": {"dopant": "Bi", "codopant": null, "share": 50, "cations": 4}, "added_cations_1e14_per_cm2": {"Bi": 3.63}, "method": "Learned potentials made this structure. NEP89 quenched the two films, and PET-MAD relaxed them, and then, with every mass set to 25 u, melted the middle of the stack at 5000 K, held it at 3200 K for 4.5 ps, cooled it to 1400 K in 9 ps and then to 100 K, and relaxed it. r²SCAN at 500 eV (PAW, Γ point, dipole correction) then relaxed it for up to 12 steps, towards 0.12 eV/Å. Atoms tagged 0 stayed where the potentials put them, and those tagged 2 moved as one body. The undoped stacks' and crystalline oxides' values were calculated beforehand in the DFT code, with the same PAW files. A threshold shift is the vacuum step of a blank, which is the same stack with a layer of HfO₂, less this stack's. The blank's layer has as many cations as this one. What HSE06 adds to the blank is taken from a blank with eight. No cell was tested for whether bonds still join the silica to the hafnia.", "check_against_measurements": "At this dose the method failed its check. With La, Al and Y, mean shifts from the blank were 0.165 V off, where predicting no shift gives 0.166, though the three came out in the measured order. From the stack with no layer, which wasn't the check's zero, they were 0.05 V off. The measured values were interpolated or scaled from other doses, and the other elements and quantities are unchecked at this one. No measured shift was compared for Bi.", "limits": "There is no silicon channel, gate metal or fixed charge, and the layer was put at the interface by hand. The potentials have no explicit long-range electrostatics. PET-MAD's energies favour large dipoles more than r²SCAN's do, so it probably exaggerates differences between layers. The slab's free faces can set its gap. The melt's height is fixed by an assumed volume for each oxide, which the added thickness mostly repeats.", "note": "This is one small glass. Its step scatters from glass to glass by 0.6 to 1.2 V, depending on the layer, so only the mean of many is a prediction. A state's shares are as the DFT code divides it among the atoms, and another division would give other shares.", "zero_of_the_shifts": "The blank only adds HfO₂ to HfO₂, which should shift nothing, yet its vacuum step lies 0.21 ± 0.05 V from that of the stack with no layer, for an unknown cause. So the zero of these shifts is unsure by about that much, and those from the blank were mostly more negative than the measured ones.", "threshold_shift_of_all_cells_V": {"mean": -0.483, "standard_error": 0.069, "cells": 128, "mean_from_the_stack_with_no_layer": -0.269}, "r2SCAN": {"vacuum_step_hafnia_less_silica_eV": -1.472, "slab_gap_eV": 3.861, "highest_filled_state_shares": {"O": 0.81, "Si": 0.0, "Hf": 0.05, "Bi": 0.13}, "lowest_empty_state_shares": {"O": 0.44, "Si": 0.0, "Hf": 0.21, "Bi": 0.35}, "threshold_shift_V": -0.038, "largest_force_left_eV_per_angstrom": 0.074, "dopants": {"Bi": {"effective_coordination_number": 3.75, "oxygen_bond_angstrom": 2.2, "share_of_its_oxygens_on_Si": 0.17, "share_of_its_oxygens_on_Hf": 0.75}}, "Si_O_Si_bridges": 45, "oxygens_on_one_Si": 6, "O_O_bonds": 0}, "structure_from_the_learned_potentials": {"cell_angstrom": [10.5, 10.5, 28.0], "elements": "O O O O O O Si O Si Si Si O O O O O Si Si Si O O O O O O Si Si Si O O O Si O O O O Si O O O O Si O O O O Si Si O O Si Si O O Si O O O O O Si Si Si Si O O O Si O O O Si O O Hf O O Hf O Hf O O O Hf O Hf O O O O Hf O Hf Hf Hf Hf O O O O O O Hf O O O Hf O Hf O O O O Hf O O Hf Hf O O O Hf O O Hf O Hf O O O Hf Hf O O O Hf Hf O O O O Hf O O O Bi O Bi Bi Bi O O O O", "tags": "1011100110110100010100100110001000010111100100001000111100111110010101012111221222212211122121112112112221111211222212122112211221112212211122211111111111", "positions_angstrom": [[7.69, 2.614, 9.662], [5.072, 6.774, 6.36], [4.396, 7.2, 9.631], [7.951, 4.269, 11.612], [0.498, 8.406, 12.137], [7.881, 7.636, 6.023], [1.552, 8.604, 6.366], [6.469, 8.245, 10.744], [3.168, 6.085, 9.477], [4.148, 9.952, 6.198], [8.421, 0.286, 11.522], [3.274, 5.157, 10.769], [2.979, 3.093, 6.268], [4.218, 1.266, 12.694], [3.766, 5.393, 8.09], [9.77, 1.144, 8.455], [4.413, 2.364, 6.499], [7.436, 8.028, 12.008], [8.202, 1.289, 8.859], [5.561, 3.069, 11.358], [1.189, 4.68, 7.85], [5.832, 3.13, 6.191], [2.064, 10.484, 12.028], [2.469, 7.542, 7.23], [9.342, 5.638, 5.302], [1.038, 7.436, 13.354], [3.673, 0.06, 11.765], [9.357, 4.074, 5.749], [6.7, 7.83, 8.215], [0.802, 9.751, 7.229], [1.546, 6.463, 9.464], [0.252, 5.694, 8.71], [4.373, 0.968, 5.651], [9.897, 6.681, 7.71], [2.63, 5.498, 5.767], [6.892, 5.847, 9.82], [3.447, 0.871, 8.652], [7.691, 1.637, 12.078], [0.729, 9.798, 9.795], [5.479, 3.279, 13.965], [8.521, 6.857, 11.616], [7.42, 2.819, 6.471], [1.883, 1.278, 8.469], [3.196, 3.683, 12.757], [0.444, 3.66, 5.661], [4.423, 2.023, 8.088], [1.805, 4.212, 6.393], [0.62, 0.262, 8.469], [8.051, 9.475, 12.357], [3.784, 10.035, 7.791], [9.432, 7.019, 6.17], [6.34, 7.835, 6.637], [4.342, 9.205, 12.318], [9.646, 5.231, 9.809], [6.034, 7.239, 9.576], [1.569, 5.971, 12.748], [8.34, 2.939, 5.063], [7.462, 1.465, 7.404], [4.102, 6.122, 13.118], [3.831, 0.482, 10.188], [4.612, 2.836, 12.716], [8.278, 5.552, 10.655], [3.004, 5.249, 12.361], [3.541, 6.37, 6.816], [8.438, 3.956, 7.147], [7.97, 0.099, 9.945], [2.795, 9.296, 5.493], [7.155, 2.913, 11.171], [5.598, 9.187, 6.073], [10.015, 0.426, 11.727], [0.24, 7.899, 5.626], [0.715, 9.861, 11.425], [7.752, 3.05, 20.919], [1.62, 1.026, 15.186], [5.241, 5.178, 17.067], [8.625, 6.874, 17.054], [7.752, 10.051, 20.92], [3.913, 1.296, 21.416], [1.256, 3.496, 17.285], [1.248, 6.545, 22.511], [7.796, 1.298, 22.876], [10.28, 6.547, 21.117], [10.279, 3.047, 21.119], [7.929, 3.037, 18.761], [2.543, 4.796, 22.887], [1.248, 3.045, 22.512], [3.637, 8.316, 19.123], [6.031, 1.4, 15.924], [9.041, 1.321, 19.334], [7.795, 4.798, 22.874], [6.503, 3.045, 22.506], [0.998, 8.354, 19.19], [9.166, 4.796, 21.404], [2.643, 2.985, 18.686], [5.085, 1.153, 17.557], [7.845, 10.247, 18.759], [0.102, 1.296, 22.932], [0.784, 6.381, 17.518], [5.465, 6.912, 15.691], [5.356, 1.295, 22.937], [1.273, 9.241, 16.87], [5.927, 6.868, 18.182], [1.249, 10.045, 22.512], [0.101, 4.797, 22.933], [2.502, 6.549, 20.93], [6.764, 4.6, 15.88], [2.351, 6.677, 18.808], [8.993, 4.783, 19.29], [2.46, 9.826, 15.394], [10.278, 10.045, 21.12], [3.551, 10.22, 17.234], [3.699, 1.255, 19.29], [5.026, 10.046, 21.124], [6.502, 6.545, 22.505], [2.543, 1.299, 22.888], [5.355, 8.295, 22.937], [4.731, 7.841, 13.785], [9.166, 1.296, 21.404], [8.478, 2.575, 16.962], [2.501, 3.05, 20.929], [7.753, 6.55, 20.919], [7.724, 6.312, 18.818], [3.509, 6.513, 17.182], [2.543, 8.298, 22.886], [3.915, 8.295, 21.414], [8.709, 8.251, 19.24], [10.158, 8.199, 17.639], [5.355, 4.796, 22.937], [7.795, 8.297, 22.874], [9.177, 9.942, 17.295], [4.827, 8.263, 17.126], [2.244, 10.001, 18.813], [0.101, 8.294, 22.934], [5.026, 3.046, 21.124], [10.471, 7.112, 14.536], [6.503, 10.044, 22.506], [9.166, 8.296, 21.404], [6.526, 4.543, 18.543], [6.558, 1.479, 18.839], [6.123, 9.672, 17.824], [5.027, 6.545, 21.122], [3.913, 4.795, 21.416], [2.501, 10.052, 20.93], [3.245, 4.856, 19.269], [4.419, 9.183, 15.273], [0.081, 1.578, 16.735], [2.292, 8.214, 14.089], [1.079, 5.134, 15.774], [8.252, 6.134, 15.055], [7.282, 2.694, 14.948], [4.246, 3.154, 17.416], [1.292, 1.238, 18.52], [9.641, 4.564, 15.406], [6.651, 7.587, 13.321]]}, "structure_after_r2SCAN": {"cell_angstrom": [10.5, 10.5, 28.0], "elements": "O O O O O O Si O Si Si Si O O O O O Si Si Si O O O O O O Si Si Si O O O Si O O O O Si O O O O Si O O O O Si Si O O Si Si O O Si O O O O O Si Si Si Si O O O Si O O O Si O O Hf O O Hf O Hf O O O Hf O Hf O O O O Hf O Hf Hf Hf Hf O O O O O O Hf O O O Hf O Hf O O O O Hf O O Hf Hf O O O Hf O O Hf O Hf O O O Hf Hf O O O Hf Hf O O O O Hf O O O Bi O Bi Bi Bi O O O O", "tags": "1011100110110100010100100110001000010111100100001000111100111110010101012111221222212211122121112112112221111211222212122112211221112212211122211111111111", "positions_angstrom": [[7.687, 2.613, 9.659], [5.072, 6.774, 6.36], [4.406, 7.184, 9.641], [7.98, 4.269, 11.608], [0.537, 8.455, 12.148], [7.881, 7.636, 6.023], [1.552, 8.604, 6.366], [6.488, 8.242, 10.74], [3.165, 6.086, 9.472], [4.148, 9.952, 6.198], [8.444, 0.3, 11.513], [3.238, 5.123, 10.739], [2.979, 3.093, 6.268], [4.23, 1.319, 12.687], [3.766, 5.393, 8.09], [9.77, 1.144, 8.455], [4.413, 2.364, 6.499], [7.468, 8.034, 11.992], [8.202, 1.289, 8.859], [5.58, 3.114, 11.372], [1.189, 4.68, 7.85], [5.832, 3.13, 6.191], [2.089, 10.531, 12.01], [2.469, 7.542, 7.23], [9.342, 5.638, 5.302], [1.107, 7.491, 13.35], [3.701, 0.108, 11.758], [9.357, 4.074, 5.749], [6.7, 7.83, 8.215], [0.802, 9.751, 7.229], [1.547, 6.476, 9.443], [0.252, 5.694, 8.71], [4.373, 0.968, 5.651], [9.897, 6.681, 7.71], [2.63, 5.498, 5.767], [6.906, 5.845, 9.82], [3.447, 0.871, 8.652], [7.691, 1.639, 12.069], [0.73, 9.805, 9.797], [5.508, 3.309, 13.984], [8.551, 6.862, 11.6], [7.42, 2.819, 6.471], [1.883, 1.278, 8.469], [3.231, 3.739, 12.794], [0.444, 3.66, 5.661], [4.423, 2.023, 8.088], [1.805, 4.212, 6.393], [0.62, 0.262, 8.469], [8.104, 9.472, 12.334], [3.784, 10.035, 7.791], [9.432, 7.019, 6.17], [6.34, 7.835, 6.637], [4.391, 9.265, 12.307], [9.651, 5.218, 9.802], [6.042, 7.232, 9.579], [1.617, 6.025, 12.744], [8.34, 2.939, 5.063], [7.462, 1.465, 7.404], [4.174, 6.187, 12.991], [3.855, 0.506, 10.179], [4.638, 2.882, 12.735], [8.293, 5.554, 10.651], [3.038, 5.284, 12.335], [3.541, 6.37, 6.816], [8.438, 3.956, 7.147], [7.985, 0.097, 9.944], [2.795, 9.296, 5.493], [7.168, 2.923, 11.171], [5.598, 9.187, 6.073], [10.037, 0.469, 11.731], [0.24, 7.899, 5.626], [0.739, 9.902, 11.421], [7.77, 3.104, 20.884], [1.805, 1.131, 15.196], [5.3, 5.229, 17.007], [8.688, 6.916, 17.01], [7.769, 10.105, 20.885], [3.931, 1.35, 21.382], [1.321, 3.566, 17.224], [1.266, 6.599, 22.477], [7.813, 1.352, 22.842], [10.298, 6.601, 21.083], [10.297, 3.101, 21.085], [7.973, 3.093, 18.73], [2.56, 4.85, 22.853], [1.266, 3.099, 22.477], [3.676, 8.371, 19.08], [6.114, 1.442, 15.901], [9.077, 1.376, 19.303], [7.813, 4.852, 22.84], [6.52, 3.099, 22.472], [1.039, 8.422, 19.147], [9.183, 4.85, 21.369], [2.699, 3.039, 18.64], [5.145, 1.196, 17.515], [7.9, 10.3, 18.721], [0.12, 1.35, 22.898], [0.846, 6.438, 17.48], [5.466, 6.944, 15.646], [5.373, 1.349, 22.903], [1.33, 9.306, 16.813], [5.986, 6.916, 18.125], [1.266, 10.099, 22.478], [0.119, 4.851, 22.899], [2.519, 6.603, 20.896], [6.842, 4.669, 15.823], [2.401, 6.731, 18.775], [9.032, 4.838, 19.256], [2.553, 9.896, 15.364], [10.296, 10.099, 21.086], [3.616, 10.257, 17.205], [3.731, 1.307, 19.248], [5.044, 10.1, 21.09], [6.52, 6.599, 22.471], [2.56, 1.353, 22.854], [5.373, 8.349, 22.902], [4.772, 7.882, 13.761], [9.183, 1.35, 21.37], [8.536, 2.664, 16.935], [2.518, 3.104, 20.894], [7.77, 6.604, 20.884], [7.777, 6.372, 18.779], [3.559, 6.532, 17.16], [2.561, 8.352, 22.851], [3.932, 8.349, 21.38], [8.762, 8.3, 19.199], [10.217, 8.264, 17.587], [5.373, 4.85, 22.902], [7.812, 8.351, 22.839], [9.232, 10.004, 17.265], [4.883, 8.315, 17.096], [2.284, 10.062, 18.772], [0.119, 8.348, 22.899], [5.044, 3.1, 21.09], [10.556, 7.186, 14.55], [6.52, 10.098, 22.472], [9.184, 8.35, 21.369], [6.585, 4.598, 18.478], [6.606, 1.532, 18.791], [6.182, 9.724, 17.778], [5.044, 6.599, 21.088], [3.931, 4.849, 21.381], [2.518, 10.106, 20.895], [3.277, 4.902, 19.243], [4.503, 9.25, 15.243], [0.165, 1.672, 16.639], [2.376, 8.255, 14.067], [1.18, 5.213, 15.737], [8.358, 6.156, 15.009], [7.35, 2.749, 14.924], [4.3, 3.202, 17.381], [1.333, 1.298, 18.436], [9.758, 4.598, 15.326], [6.694, 7.607, 13.315]]}, "run_times": ["melt and quench of 2 cells with the learned potential PET-MAD, 64 runs (154 atoms): 1,754 to 5,091 s each on 4 vCPUs (AMD EPYC, Intel Xeon).", "r²SCAN relaxation, 128 runs (154 atoms): 95 to 1,143 s each on 16 vCPUs (AMD EPYC, Intel Xeon).", "HSE06 single point, 4 runs (154 atoms): 344 to 1,081 s each on 16 vCPUs (AMD EPYC, Intel Xeon)."]}